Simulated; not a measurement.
{"formula": "Y4CoZn3", "space_group": "P4/mmm", "property": "relaxed structure and formation energy", "method": {"name": "r²SCAN", "program": "dft", "known_error": "On magnetic metals in our tests, it missed measured formation enthalpies by 0.08 eV per atom and volumes by 2% on average. Its competing phases and elements may have used one too. Put on one zero, their energies agreed within 0.13 meV per atom in nine of ten, but about one magnetic run in fifty ended in another state."}, "notes": ["A learned potential took the relaxation's first steps, and DFT finished it. No distortion of lower symmetry was looked for, except any that an order of spins or orbitals brings, so the crystal may be unstable against one.", "The hull is built from a list of measured and predicted phases of these elements, in the same method. Most of those were relaxed by a learned potential and then loosely by DFT, which in a few left the potential's cell as it was.", "In our tests the cohesive energies of 22 transition metals missed by 0.4 eV per atom on average, and a compound carries its elements' errors in proportion.", "The states at the Fermi level are averaged over about 0.1 eV.", "A label such as Y1 counts that element's sites, in the structure's order.", "The formation energy is relative to hcp Y (ferromagnetic in r²SCAN, unlike the real metal; the moments lower that metal by about 40 meV per Y atom), ferromagnetic fcc Co (lower in r²SCAN than its usual form) and hcp Zn.", "Our list of phases has no other structure of this formula, so none was compared.", "r²SCAN puts the magnetic metals Cr, Fe and Co too low in energy beside many of their compounds, so one that has been made can seem unstable, most of all where that element is among its competing phases. In our tests, the formation energies of CoSb, Co₂P, Zr₂Co, HfCo₂, FeGe, FeSi and Cr₃Si lay about 0.1 to 0.2 eV per atom above measured ones, but those of Pt's alloys with Cr or Fe (CrPt₃, FePt, FePt₃ and Fe₃Pt) lay about as far below.", "r²SCAN can give a metal moments that are too large, or that the real one lacks, and can choose the wrong order."], "caution": "Some of these results are doubtful; see the notes after them.", "structure": {"cell": {"a": 3.516, "c": 14.165}, "sites": [["Y", "2g", 0, 0, 0.1155], ["Y", "2g", 0, 0, 0.3727], ["Co", "1c", 0.5, 0.5, 0], ["Zn", "1d", 0.5, 0.5, 0.5], ["Zn", "2h", 0.5, 0.5, 0.2448]], "relaxed_in": "r²SCAN", "before_relaxation": {"source": "a calculated one from the Alexandria database", "space_group": "P4/mmm", "cell": {"a": 3.512, "c": 14.223}, "sites": [["Y", "2g", 0, 0, 0.1139], ["Y", "2g", 0, 0, 0.3719], ["Co", "1c", 0.5, 0.5, 0], ["Zn", "1d", 0.5, 0.5, 0.5], ["Zn", "2h", 0.5, 0.5, 0.2452]]}}, "values": {"formation_energy_eV_per_atom": -0.323, "energy_above_hull_meV_per_atom": 0, "cohesive_energy_eV_per_atom": 3.53, "band_gap_eV": 0.0, "states_at_fermi_level_per_eV_per_atom": 0.71, "unenhanced_sommerfeld_coefficient_mJ_per_K2_per_mol_of_atoms": 1.66, "density_g_per_cm3": 5.79, "volume_Å3_per_atom": 21.88, "magnetic_order": "antiferromagnetic", "kind_of_order_is_decided_in_this_method": false, "net_moment_μB_per_formula_unit": 0.0, "dimensions_of_bonding": 3, "is_polar": false, "nearest_neighbours_Å": {"Y–Co": 2.98, "Y–Zn": 3.07}, "neighbours": {"Y1": "4 Co at 2.98 Å, 4 Zn at 3.09 Å and 6 Y (1 at 3.27, 4 at 3.52 and 1 at 3.64 Å)", "Y2": "8 Zn (4 at 3.07 and 4 at 3.08 Å) and 6 Y (4 at 3.52, 1 at 3.61 and 1 at 3.64 Å)", "Co": "8 Y at 2.98 Å [cube]", "Zn1": "8 Y at 3.07 Å", "Zn2": "8 Y (4 at 3.08 and 4 at 3.09 Å)"}, "shortest_distances_of_other_pairs_Å": {"Co–Zn": 3.47, "Co–Co": 3.52, "Zn–Zn": 3.52}, "lowest_mixture_of_other_formulas": [{"formula": "Y5CoZn4", "space_group": "P4/mmm", "share_of_atoms": 0.938, "formation_energy_eV_per_atom": -0.334, "structure_is_from": "Alexandria"}, {"formula": "YCo", "space_group": "R-3m", "share_of_atoms": 0.062, "formation_energy_eV_per_atom": -0.116, "structure_is_from": "the Materials Project"}], "energy_above_that_mixture_meV_per_atom": -2}, "notes_on_the_results": {"notes": ["The relaxed crystal is itself among the listed phases, one from Alexandria.", "The magnetic order is undecided, since the lowest states are too close to rank with confidence."]}, "run_times": {"relaxation_and_ground_state": ["The learned potential PET-OMat, first guess at the structure, which DFT may not use (8 atoms): 9 s on 4 vCPUs (AMD EPYC).", "r²SCAN single point, 8 runs: from 12 s (8 atoms, 50 k-points, spin-polarised) to 60 s (8 atoms, 512 k-points, spin-polarised) on 4 vCPUs (AMD EPYC), summing to 3.8 min.", "r²SCAN single point, 8 runs (spin-polarised): from 13 s (16 atoms, 128 k-points, light settings) to 52 s (32 atoms, 196 k-points) on 16 vCPUs (AMD EPYC), summing to 4.3 min.", "r²SCAN relaxation (8 atoms, 256 k-points, spin-polarised, 5 steps): 15 s on 16 vCPUs (AMD EPYC).", "r²SCAN single point with band energies (32 atoms, 196 k-points, bands at 70 k-points, spin-polarised): 98 s on 16 vCPUs (AMD EPYC).", "Together these used 1.9 vCPU-hours."]}}